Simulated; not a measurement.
{"formula": "C10H11MnO3", "space_group": "P2_1/m", "property": "band gap", "method": {"name": "HSE06, without phonons or spin–orbit coupling, but for the values that name the coupling", "program": "dft", "known_error": "In our tests on crystals of molecules or rare-gas atoms, HSE06's gap was 2 to 4.6 eV narrower than our G₀W₀'s and 3.8 narrower than one measured band gap, though 0.3 above one edge of absorption."}, "notes": ["Coordinates of k are in the reciprocal axes of the conventional cell."], "values": {"band_gap_eV": 5.0, "gap_type": "direct", "valence_top_at": "zone-boundary point k = (0.5, 0, −0.5)", "conduction_bottom_at": "zone-boundary point k = (0.5, 0, −0.5)", "least_direct_gap_eV": 5.0, "band_gap_with_spin_orbit_eV": 5.0}, "structure": {"cell": {"a": 5.743, "b": 13.034, "c": 6.319, "beta": 96.41}, "sites": [["Mn", "2e", 0.0949, 0.25, 0.0395], ["H", "2e", 0.3573, 0.25, 0.4664], ["H", "4f", 0.166, 0.5656, 0.8782], ["H", "4f", 0.2052, 0.001, 0.2414], ["H", "4f", 0.2027, 0.0268, 0.5144], ["H", "4f", 0.2834, 0.6835, 0.7818], ["H", "4f", 0.4269, 0.0787, 0.3782], ["C", "2e", 0.1835, 0.25, 0.3796], ["C", "2e", 0.8773, 0.25, 0.8162], ["C", "4f", 0.0877, 0.1526, 0.3153], ["C", "4f", 0.1293, 0.6408, 0.8093], ["C", "4f", 0.2408, 0.06, 0.3632], ["C", "4f", 0.2781, 0.1564, 0.9373], ["O", "2e", 0.7327, 0.25, 0.6742], ["O", "4f", 0.4002, 0.0979, 0.868]], "relaxed_in": "r²SCAN+rVV10", "starting_structure": "a measured one from the Crystallography Open Database"}, "ground_state": {"method": "r²SCAN+rVV10", "program": "dft", "energy_above_hull_meV_per_atom": 246, "band_gap_eV": 3.91, "magnetic_order": "none"}, "notes_on_the_results": {"notes": ["The conduction bands are as low at Γ, to within 0.01 eV.", "Spin–orbit coupling doesn't change the gap in r²SCAN on this structure, and so is taken not to change HSE06's.", "The remaining notes are on the crystal's structure and ground state.", "Its volume ends 7% smaller than in the measured structure from which it began. The calculation leaves out thermal and zero-point expansion."]}, "run_times": {"this_property": ["HSE06 single point with band energies (50 atoms, 12 k-points, bands at 9 k-points): 29 s on 16 vCPUs (AMD EPYC).", "r²SCAN single point (50 atoms, 20 k-points): 16 s on 4 vCPUs (AMD EPYC).", "r²SCAN single point (50 atoms, 80 k-points): 12 s on 16 vCPUs (AMD EPYC).", "r²SCAN single point with band energies, 2 runs (50 atoms, 20 k-points): 13 s (bands at 61 k-points) and 14 s (bands at 25 k-points) on 16 vCPUs (AMD EPYC).", "r²SCAN+SOC single point with band energies (50 atoms, 20 k-points, with a search for the band edges over many further k-points): 22 s on 16 vCPUs (AMD EPYC).", "Together these used 25 vCPU-minutes.", "Of these, the runs added for a study of the band edges with spin–orbit coupling (methods run: r²SCAN, r²SCAN+SOC) used 17 vCPU-minutes.", "A calculation may also rest on runs that weren't added for it."]}}